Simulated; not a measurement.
{"material": "amorphous SiO₂/largely crystalline HfO₂ with an oxide layer of 75% W and 25% Rb", "family": "dipole layers between amorphous silica and largely crystalline hafnia", "design": {"dopant": "W", "codopant": "Rb", "share": 25}, "added_cations_1e14_per_cm2": {"Rb": 1.81, "W": 5.44}, "method": "Learned potentials made this structure. NEP89 quenched the two films, and PET-MAD relaxed them, and then, with every mass set to 25 u, melted the middle of the stack at 5000 K, held it at 3200 K for 4.5 ps, cooled it to 1400 K in 9 ps and then to 100 K, and relaxed it. r²SCAN in our DFT code at 500 eV (PAW, Γ point, dipole correction) then relaxed it for up to 12 steps, towards 0.12 eV/Å. Atoms tagged 0 stayed where the potentials put them, and those tagged 2 moved as one body. The undoped stacks' and crystalline oxides' values were calculated beforehand in our DFT code, with the same PAW files. A threshold shift is the vacuum step of a blank, which is the same stack with a layer of HfO₂, less this stack's.", "check_against_measurements": {"summary": "This method missed its check against measured shifts twice. At first, against the stack with no layer, only three of La, Al, Y, Mg and Sc had the right sign, where four were asked. The blank was brought in after that, and Ti, Ta, Sr and three lanthanides were tried, the last with Y standing in for them in the melt. Differences between layers were then 0.32 V off (root mean square), where 0.25 was allowed and predicting no change gives 0.44. Against the blank, ten of the 11 shifts were too negative, and two of the three measured as positive weren't reproduced. The most negative shift was about twice the largest reported for it, and for the four new elements with negative measured shifts, differences were no better than predicting none. So the check supports a large change's direction, and not its size. Most measured doses are unknown, and two values are inferred from abstracts. The other elements, and the gap, thickness and energy, are unchecked.", "properties": {"threshold shift": {"bar": "missed, with differences between layers 0.32 V off, where 0.25 was allowed and predicting no change gives 0.44, and two of three measured positive shifts not reproduced", "least_change_taken_as_resolved": "0.75 V"}}}, "limits": "There is no silicon channel, gate metal or fixed charge, and the layer was put at the interface by hand. The potentials have no explicit long-range electrostatics. PET-MAD's energies favour large dipoles more than r²SCAN's do, so it probably exaggerates differences between layers. The slab's free faces can set its gap. The melt's height is fixed by an assumed volume for each oxide, which the added thickness mostly repeats.", "zero_of_the_shifts": "The blank only adds HfO₂ to HfO₂, which should shift nothing, yet its vacuum step lies 0.26 ± 0.05 V from that of the stack with no layer, for an unknown cause. So the zero of these shifts is unsure by about that much, and those from the blank were mostly more negative than the measured ones.", "cells": 125, "threshold_shift_V": {"mean": -0.943, "standard_error": 0.091}, "added_thickness_angstrom": {"mean": 4.034, "standard_error": 0.028}, "slab_gap_r2SCAN_plus_HSE06_opening_eV": {"mean": 3.682, "standard_error": 0.055}, "energy_per_cation_from_crystalline_oxide_eV": {"mean": -0.692, "standard_error": 0.035}, "single_cells_shifts_V": [-1.18, -3.2, -2.17, -0.13, 0.06, -0.45, -0.31, -1.51, -1.88, -0.78, -0.37, -1.66, -2.12, -0.83, -1.1, -1.97, -0.87, 0.53, 0.46, -0.69, -0.25, -0.57, -0.5, -0.52, -0.0, -0.66, -2.06, 0.51, -0.26, 0.72, -2.16, -0.87, 1.04, -0.66, -0.63, -1.8, -0.71, -0.45, 0.28, -0.01, -0.33, -1.36, -0.99, -0.92, -2.17, 0.45, 0.53, -0.57, -1.83, -1.55, -0.29, -0.95, 0.91, -0.78, 0.2, -2.12, -2.82, -0.5, -1.32, -0.52, -1.01, -1.47, -0.68, -2.18, -2.73, -2.63, -1.47, -0.65, -0.14, -1.4, -0.91, -1.42, -0.5, 0.0, -1.59, -3.02, 0.59, -2.12, -0.07, -0.93, -2.43, -1.31, -1.32, 0.77, 0.12, -3.3, -0.75, -1.51, 0.37, -1.22, -1.61, -1.07, 0.22, -0.54, -1.04, -4.9, -2.37, -2.73, -0.12, -1.08, -0.79, -0.39, -0.48, -1.37, -1.99, -0.86, -1.65, -0.98, -1.64, 0.38, -0.4, -2.1, -0.91, -0.76, -0.98, -1.31, -0.19, -0.63, -1.21, 0.19, -2.4, -1.49, 0.44, 1.2, -0.81], "report": "Means over 125 cells, each ± its standard error. Learned potentials melted, quenched and relaxed them, and r²SCAN relaxed their middles further.\nLeft out: 3 because the gap was under 0.2 eV.\nThreshold shift from the blank: −0.94 ± 0.09 V. Single cells scatter by 1.02 V, with quartiles of −1.51, −0.86 and −0.31 V.\nThat is a dipole of −0.35 ± 0.03 D for each added cation, counted positive where the hafnia's side is positive.\nFrom the stack with no layer, the shift would be −0.67 ± 0.10 V. The check against measurements didn't settle which zero is better.\nFormal ionic charges on the same atoms, with no electronic screening, would give −0.01 ± 0.39 V from the blank.\nIn 4 of the cells, HSE06 at fixed atoms moves the shift by −0.05 ± 0.02 V. That isn't included.\nNo measured shift was compared for Rb.\nNo measured shift was compared for W.\nRb: effective coordination number 6.2, with Rb–O bonds of 2.98 Å. Of its oxygens, 35% also bind Si and 31% Hf. Its depths have a standard deviation of 1.7 Å.\nW: effective coordination number 4.4, with W–O bonds of 1.83 Å. Of its oxygens, 12% also bind Si and 55% Hf. Its depths have a standard deviation of 1.7 Å.\nAgainst the stack with no layer, Si–O–Si bridges change by +2.1 ± 0.2 a cell, and oxygens on just one Si by −4.2 ± 0.3. Against the blank, whose HfO₂ itself opens about two bridges, they change by +4.2 ± 0.1 and −8.2 ± 0.3.\nThickness added to the stack with no layer: +4.03 ± 0.03 Å. The melt was held 3.81 Å taller, by an assumed 52.5 Å³ for each added cation with its oxygen, so this thickness mostly repeats an input.\nGap of the whole slab: 3.68 ± 0.06 eV, against 5.09 in the blank. It is r²SCAN's mean of 2.65 eV, plus the 1.03 eV that HSE06 adds in 4 of the cells.\nIn r²SCAN the highest filled state lies 95% on O, with 46% in the two unmelted outer layers. In r²SCAN the lowest empty state lies 55% on W, 39% on O, with 2% in the two unmelted outer layers. A state's shares are as our DFT code divides it among the atoms, and another division would give other shares.\nEnergy to take in a cation from Rb₂O (space group 225, relaxed in r²SCAN in VASP) and WO₃ (space group 14, relaxed in r²SCAN in VASP): −0.69 ± 0.04 eV. It includes what the fast quench leaves in the glass.\nr²SCAN's root mean square force on the melted atoms was 0.26 eV/Å before it relaxed them. The largest force left in a cell has a median of 0.11 eV/Å, and is at most 2.16.", "run_times": ["melt and quench of 2 cells with the learned potential PET-MAD, 64 runs (171 atoms): 2,789 to 5,677 s each on 4 vCPUs (AMD EPYC, Intel Xeon).", "r²SCAN relaxation in our DFT code, 128 runs (171 atoms): 146 to 1,477 s each on 16 vCPUs (AMD EPYC, Intel Xeon).", "HSE06 single point in our DFT code, 4 runs (171 atoms): 483 to 1,180 s each on 16 vCPUs (AMD EPYC, Intel Xeon)."]}